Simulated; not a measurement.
{"formula": "Sc5Sb4Se", "space_group": "Immm", "property": "Mössbauer parameters", "of": {"nucleus": "121Sb"}, "method": {"name": "r²SCAN", "program": "dft", "known_error": "In our tests its isomer shifts missed 16 measured ones by 0.5 mm/s on average, and its quadrupole couplings missed 83 measured ones of various elements, three of them Sb's, by 10% in the median."}, "notes": ["The parameters are for atoms at rest. Velocities are for the γ ray of 37.13 keV. The coupling is eQVzz, for the ground level's tabulated quadrupole moment Q of −543 mb (Stone, IAEA, INDC(NDS)-0833, 2021). A site's number counts its element's sites in the structure's order.", "The isomer shift is against InSb, from the density at the nucleus by a straight line that is fitted to the measured shifts of 16 sites. In our tests that line put InSb itself at +0.47 mm/s, and not at zero. How well it ranks similar crystals hasn't been tested.", "Spin–orbit coupling is left out, which can move the gradients at and beside Sb. In our tests it moved some heavy elements' by next to nothing, and Bi's in Bi₂Se₃ by over half."], "caution": "Some of these results are doubtful; see the notes after them.", "structure": {"cell": {"a": 4.092, "b": 5.813, "c": 20.551}, "sites": [["Sc", "2a", 0, 0, 0], ["Sc", "4i", 0, 0, 0.201], ["Sc", "4i", 0, 0, 0.4043], ["Sb", "4j", 0.5, 0, 0.0994], ["Sb", "4j", 0.5, 0, 0.303], ["Se", "2d", 0.5, 0, 0.5]], "relaxed_in": "r²SCAN", "starting_structure": "a calculated one from the Alexandria database"}, "values": {"sites": {"Sb1": {"isomer_shift_mm_per_s": 1.43, "quadrupole_coupling_mm_per_s": -0.27, "Vzz_1e21_V_per_m2": 0.61, "asymmetry": 0.36, "Vzz_axis": "along b (towards a neighbouring Sc)"}, "Sb2": {"isomer_shift_mm_per_s": 1.38, "quadrupole_coupling_mm_per_s": 0.2, "Vzz_1e21_V_per_m2": -0.46, "asymmetry": 0.74, "Vzz_axis": "along b (towards a neighbouring Sc)"}}, "mean_isomer_shift_mm_per_s": 1.4}, "ground_state": {"method": "r²SCAN", "program": "dft", "energy_above_hull_meV_per_atom": 10, "magnetic_order": "none"}, "notes_on_the_results": {"notes": ["At Sb2, a coarser mesh of k-points changes the quadrupole coupling by 0.02 mm/s.", "By Löwdin's projections, Sb1's valence shell holds 1.60 s and 4.11 p electrons, of which the p orbital along the axis of Vzz holds 1.37 electrons, and the two across it 1.37 each on average; Sb2's valence shell holds 1.60 s and 4.09 p electrons, of which the p orbital along the axis of Vzz holds 1.36 electrons, and the two across it 1.36 each on average. These counts move charge from anions to cations, so they compare only between sites with like neighbours, and to about 0.03 electron. In our tests an imbalance of under 0.2 electron followed the gradient poorly. In a few test crystals an s electron was worth about −19 mm/s of shift, and a p electron +1."]}, "run_times": {"this_property": ["r²SCAN single point with electric field gradients, 2 runs (10 atoms): 16 s (768 k-points) and 22 s (1,620 k-points) on 16 vCPUs (AMD EPYC).", "r²SCAN single point (10 atoms, 392 k-points): 42 s on 4 vCPUs (AMD EPYC).", "Together these used 13 vCPU-minutes."]}}